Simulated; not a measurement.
{"formula": "C6H8CdN10O2", "space_group": "Fdd2", "property": "effective masses", "method": {"name": "r²SCAN+rVV10 without spin–orbit coupling or phonons, as the bare bands' conductivity masses, averaged over each edge's carriers at 300 K", "program": "The DFT code and BoltzTraP2 26.3.1"}, "notes": ["A carrier's mass is the harmonic mean over directions.", "The distance to the next band is the least at one k-point, among the states within 0.1 eV of the edge.", "A density-of-states mass gives the effective density of states at 300 K, and can lie under the conductivity mass where a band isn't parabolic.", "Coordinates of k are in the reciprocal axes of the conventional cell.", "The remaining notes are on the crystal's structure and ground state.", "The gap in r²SCAN+rVV10 is typically 20 to 30% too narrow, by our tests."], "caution": "Some of these results are doubtful; see the notes after them.", "structure": {"cell": {"a": 16.035, "b": 19.308, "c": 7.395}, "sites": [["Cd", "8a", 0, 0, 0.0002], ["C", "16b", 0.0366, 0.1427, 0.7757], ["C", "16b", 0.1039, 0.3611, 0.4036], ["C", "16b", 0.1019, 0.1931, 0.7161], ["O", "16b", 0.0487, 0.0796, 0.7772], ["N", "16b", 0.0226, 0.1285, 0.2523], ["N", "16b", 0.0359, 0.3275, 0.3334], ["N", "16b", 0.0642, 0.1854, 0.2701], ["N", "16b", 0.0724, 0.0799, 0.1791], ["N", "16b", 0.1074, 0.4267, 0.4586], ["H", "16b", 0.0418, 0.2743, 0.318], ["H", "16b", 0.0749, 0.2402, 0.6603], ["H", "16b", 0.1111, 0.4583, 0.0842], ["H", "16b", 0.1435, 0.1682, 0.62]], "relaxed_in": "r²SCAN+rVV10", "starting_structure": "a measured one from the Crystallography Open Database"}, "values": {"electron_mass_mₑ": 11, "electron_masses_by_direction_mₑ": {"along c": 9.5, "along b": 9.7, "along a": 13}, "electron_density_of_states_mass_mₑ": 9.1, "effective_density_of_conduction_states_at_300_K_per_cm3": 6.9e+20, "conduction_bottom_at": "near k = (1, 1, 0.26)", "distance_to_the_next_conduction_band_eV": 0.0, "hole_mass_mₑ": 21, "hole_masses_by_direction_mₑ": {"along a": 14, "along b": 24, "along c": 32}, "hole_density_of_states_mass_mₑ": 15, "effective_density_of_valence_states_at_300_K_per_cm3": 1.5e+21, "valence_top_at": "near k = (0, 0, 0.33)", "distance_to_the_next_valence_band_eV": 0.0}, "ground_state": {"method": "r²SCAN+rVV10", "program": "dft", "energy_above_hull_meV_per_atom": 204, "magnetic_order": "none"}, "notes_on_the_results": {"notes": ["The remaining notes are on the crystal's structure and ground state.", "Its volume ends 8% smaller and its cell's c ends 10% shorter than in the measured structure from which it began."], "on_the_method": {"known_error": "We have no test on bands as narrow as its electrons' and holes', whose masses depend strongly on the functional, and whose real carriers often hop as small polarons."}}, "run_times": {"this_property": ["r²SCAN+rVV10 single point with band energies, 6 runs (54 atoms, 3×3×3 k-mesh): from 16 s (bands at 2 k-points) to 2.1 min (bands at 320 k-points) on 16 vCPUs (AMD EPYC), summing to 6.8 min.", "BoltzTraP2, band interpolation and Boltzmann transport (54 atoms, 16 bands, 214 irreducible k-points): 8 s on 4 vCPUs (Intel Xeon).", "Together these used 1.8 vCPU-hours."]}}